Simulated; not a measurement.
{"formula": "NiRu2Pt2", "space_group": "I4/mmm", "property": "magnetic ground state among collinear orders", "method": {"name": "r²SCAN", "program": "dft", "known_error": "On metals of V to Ni other than oxides and halides in our tests, it told rightly whether a magnet has a net moment or is an antiferromagnet in 82 of 96, made strong magnets' net moments 14% too large on average, and gave moments to 13 of 22 that have no magnetic order. Its competing phases and elements may have used any of our builds. Put on one zero, their energies agreed within 0.13 meV per atom in nine of ten, but about one magnetic run in fifty ended in another state."}, "notes": ["The moments are spins alone, and a site's is that within a sphere whose radius is about 0.4 of its atom's shortest bond.", "The values with spin–orbit coupling rest on a further run, with no atom moved and the spins started along c. All the others leave it out.", "Moments that are too large can reverse the polarisation's sign, as they do in iron.", "In our tests r²SCAN made most magnetic metals' net moments too large, a few by over half. A weak moment can be several times too large, and even a large one may not be real."], "caution": "Some of these results are doubtful; see the notes after them.", "values": {"magnetic_order": "ferromagnetic", "kind_of_order_is_decided_in_this_method": false, "net_moment_μB_per_formula_unit": 1.34, "magnetisation_T": 0.23, "site_moments_μB": {"Ni": 0.95, "Ru": 0.04, "Pt": 0.18}, "spin_polarisation_at_fermi_level_percent": -29, "with_spin_orbit": {"sizes_of_spin_moments_μB": {"Ni": 0.88, "Pt": 0.15}, "net_spin_moment_μB_per_formula_unit": 1.09}, "without_it_on_the_same_k_points": {"sizes_of_spin_moments_μB": {"Ni": 0.92, "Pt": 0.16}, "net_spin_moment_μB_per_formula_unit": 1.11}, "list_of_orders": [{"order": "spins opposed in none of the Ni–Ni pairs at 2.70 Å and all at 9.56 Å", "energy_meV_per_magnetic_atom": -0.5}, {"order": "parallel spins", "energy_meV_per_magnetic_atom": 0}, {"order": "spins opposed in none of the Ni–Ni pairs at 2.70 Å and half at 9.56 Å", "energy_meV_per_magnetic_atom": 3.5}, {"order": "spins opposed in all of the Ni–Ni pairs at 2.70 Å and half at 9.56 Å", "energy_meV_per_magnetic_atom": 28}]}, "structure": {"cell": {"a": 2.705, "c": 18.727}, "sites": [["Ni", "2a", 0, 0, 0], ["Ru", "4e", 0, 0, 0.2036], ["Pt", "4e", 0, 0, 0.4041]], "relaxed_in": "r²SCAN", "starting_structure": "a calculated one from the Alexandria database"}, "ground_state": {"method": "r²SCAN", "program": "dft", "energy_above_hull_meV_per_atom": 26}, "notes_on_the_results": {"notes": ["By their coarse meshes of k-points, the list's energies can be several meV off.", "The polarisation is averaged over about 0.1 eV, and is negative since it favours the minority spin.", "The magnetic order is undecided, since the lowest states are too close to rank with confidence. One of them has opposed spins and no net moment, and the values are for another.", "This is the lowest state found from nine collinear starts. The list's distances and energies, per Ni, are from rougher runs with fewer k-points, on the structure relaxed from parallel spins. With the full k-points, and relaxed only where that promised a gain, the best other state lies 2.4 meV per Ni higher. The list leaves out further states, from +29 up."]}}